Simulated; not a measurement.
{"formula": "RuAs2", "space_group": "Pnnm", "property": "the gap in a hybrid whose share of exact exchange follows the crystal's screening", "method": {"name": "a dielectric-dependent hybrid, starting from the crystal as relaxed in r²SCAN", "program": "dft", "run_in": "DD-r²SCANH with spin–orbit coupling", "in_general": "DD-r²SCANH is r²SCAN with a share 1/ε∞ of exact exchange at every range. Elements beyond Ni bring spin–orbit coupling, except beside some lanthanides. Zero-point motion, narrowing wide gaps by up to 1 eV, is omitted. Allowing for both, over 39 solids (Riemelmoser et al., 2026, Nat. Commun. 17, 8323) its mean error was 0.1 eV for gaps under 4.5 eV and 0.4 above. HSE06 rivals it only below 2 eV. The DFT code gives the permittivity and the levels, and our own scripts find the band edges among them.", "caveats": ["This hybrid has no fitted number, but its authors chose r²SCAN as its base by agreement with measured band gaps, and this crystal may have been among those compared."]}, "notes": ["The DFT code calculated the crystal as relaxed in r²SCAN, with no atom moved, in the dielectric-dependent hybrid DD-r²SCANH, which here is r²SCAN with 5.1% exact exchange at every range."], "values": {"band_gap_by_DD-r²SCANH_in_eV": 0.8, "excess_of_the_least_direct_gap_over_the_band_gap_by_DD-r²SCANH_in_eV": 0.42, "electronic_permittivity_by_r²SCAN": 19.77}, "structure": {"cell": {"a": 5.435, "b": 6.202, "c": 3.001}, "sites": [["Ru", "2a", 0, 0, 0], ["As", "4g", 0.1708, 0.3668, 0]], "relaxed_in": "r²SCAN", "starting_structure": "a measured one from the Crystallography Open Database"}, "notes_on_the_results": {"notes": ["That share is the inverse of the electronic permittivity, which by perturbation theory in r²SCAN is 19.8, the mean of the principal values 16.5, 19.7 and 23.1.", "Band gap in DD-r²SCANH, with spin–orbit coupling: 0.80 eV, indirect, from a point near k = (0.5, 0.5, 0.16) to a point near k = (0, 0, 0.25). The least direct gap is 1.22 eV, at a point near k = (0, 0.24, 0.25). Without the coupling the band gap is 0.79 eV. Here k is in the reciprocal axes of the conventional cell."]}, "run_times": {"this_calculation": ["r²SCAN DFPT permittivity and Born charges with their ground state (6 atoms, 224 k-points, further k-points of its own for the field's response): 25 s on 16 vCPUs (Intel Xeon).", "r²SCAN-based global hybrid single point (6 atoms, 225 k-points): 27 s on 16 vCPUs (Intel Xeon).", "r²SCAN-based global hybrid single point with band energies (6 atoms, 225 k-points, bands at 10 k-points): 77 s on 16 vCPUs (AMD EPYC).", "r²SCAN+SOC single point with band energies (6 atoms, 108 k-points, with a search for the band edges over many further k-points): 6 s on 16 vCPUs (AMD EPYC).", "r²SCAN-based global hybrid+SOC single point (6 atoms, 225 k-points): 4.8 min on 16 vCPUs (AMD EPYC).", "r²SCAN-based global hybrid+SOC single point with band energies (6 atoms, 225 k-points, bands at 3 k-points): 4.0 min on 16 vCPUs (AMD EPYC).", "Together these used 3.0 vCPU-hours."]}}